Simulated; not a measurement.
{"formula": "HfRhIrSn", "space_group": "I-4m2", "property": "optical response and colour of a metal", "method": {"name": "r²SCAN", "program": "dft", "known_error": "In our tests on 21 metals, its reflectance near 633 nm missed the measured one by 4 percentage points in the median, but by 19 to 28 in copper, TiN and AuAl₂, and in an earlier test by 38 in VN."}, "notes": ["The spectrum is that of independent particles, without local fields or spin–orbit coupling. The free electrons' damping isn't calculated, but taken as 0.1 eV. The transitions between bands are smeared by 0.1 eV, and their lifetimes, which would smooth peaks and dips, are left out.", "A reflectance is a flat surface's at normal incidence, and the colour is that of its mirror reflection in daylight. They and ε are means over polarisations. The film is free-standing and has that mean ε, and the sunlight is AM1.5G. The sphere is far smaller than the wavelength, and a value for a range is a mean over photon energy.", "The lowest plasmon is taken as the first energy at which ε₁ rises through zero with an ε₂ under 2, or under 5 if that zero is sharp. The strongest peak of energy loss can lie far higher. Over 8 eV ε₁ often grazes zero, so the plasmon can be many eV wide, and another zero could have counted. Its energy hasn't been tested against measurement."], "structure": {"cell": {"a": 4.227, "c": 7.515}, "sites": [["Hf", "2a", 0, 0, 0], ["Rh", "2c", 0, 0.5, 0.25], ["Ir", "2d", 0, 0.5, 0.75], ["Sn", "2b", 0, 0, 0.5]], "relaxed_in": "r²SCAN", "starting_structure": "a calculated one from the Alexandria database"}, "values": {"unscreened_plasma_energy_of_free_electrons_eV": 2.19, "least_unscreened_plasma_energy_over_polarisations_eV": 1.53, "polarisation_of_plasmon_and_onset": "along c", "lowest_plasmon_eV": 20.99, "interband_onset_eV": null, "reflectance_percent": {"450 nm": 53, "550 nm": 52, "633 nm": 53, "650 nm": 53}, "permittivity_at_633_nm": {"ε1": 9.3, "ε2": 19}, "interband_ε2": {"0.5 eV": 47, "0.75 eV": 24, "1 eV": 21, "1.25 eV": 27, "1.5 eV": 27, "2 eV": 19, "3 eV": 25, "5 eV": 14}, "colour_CIELAB": {"L*": 77, "a*": 2, "b*": -1, "C*": 2}, "sunlight_absorbed_by_an_opaque_piece_percent": 47, "daylight_through_a_10_nm_film_percent": 22, "width_of_hyperbolic_range_eV": 0.0, "absorption_of_a_small_sphere_in_water_um2_per_um3": {"400 to 700 nm": 9.3, "700 to 1350 nm": 2.9}, "mean_interband_ε2_from_800_to_2500_nm": 27}, "ground_state": {"method": "r²SCAN", "program": "dft", "energy_above_hull_meV_per_atom": 52, "magnetic_order": "none"}, "notes_on_the_results": {"notes": ["The free electrons' plasma energy is 2.19 eV (1.5 across c and 3.1 along c). The plasmon is given for light polarised along c, where the crystal conducts best. That polarisation's ε₁ first rises through zero at 0.25 eV, but with an ε₂ of 96 that is too damped to count as a plasmon. The lowest zero that is sharp, or has little loss, is the plasmon at 20.99 eV.", "Up to 8 eV, the mean ε₂ of the transitions between bands has local peaks of 49 at 0.4 eV, 27 at 1.4 eV, 27 at 2.9 eV and 15 at 5.2 eV. For light polarised along c, the ε₂ of the transitions between bands is already over 1 at 0.3 eV, the lowest energy that is looked at, so no onset is given. A clear window, in which it stays under 1 just above the plasmon, is looked for only where the plasmon lies under 5 eV.", "At 633 nm, by axis, ε is 19 + 16i across c and −10 + 25i along c. Depending on the polarisation, it reflects 47% across c and 66% along c, a contrast of 19 points.", "The absorption of a small sphere of it in water has no strong, clear peak between 0.5 and 5 eV, but rises to 32 μm² per μm³ by 5 eV. The sphere's plasmon needs ε₁ near −3.5 and a small ε₂.", "From 1.63 eV to 2.72 eV, ε₁ is negative for one polarisation and positive for another, and that is the widest of several such stretches. But to count as hyperbolic it has to be larger in size than ε₂ in both, and no such range is 0.05 eV wide. Within that stretch it comes nearest at 1.88 eV, where ε is 18 + 15i across c and −14 + 30i along c."]}, "run_times": {"this_property": ["r²SCAN single point with independent-particle optics (4 atoms, 800 k-points, 400-point k-mesh for the optics, 74 bands, k·p interpolation between the k-points): 41 s on 4 vCPUs (AMD EPYC)."]}}